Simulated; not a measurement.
{"formula": "Ca2LaMgN", "space_group": "P4/mmm", "property": "relaxed structure and formation energy", "method": {"name": "r²SCAN+rVV10", "program": "dft"}, "notes": ["A learned potential took the relaxation's first steps, and DFT finished it. No distortion of lower symmetry was looked for, except any that an order of spins or orbitals brings, so the crystal may be unstable against one.", "The hull is built from a list of measured and predicted phases of these elements, in the same method. Most of those were relaxed by a learned potential and then loosely by DFT, which in a few left the potential's cell as it was.", "The states at the Fermi level are averaged over about 0.1 eV.", "Our list of phases has no other structure of this formula, so none was compared."], "caution": "Some of these results are doubtful; see the notes after them.", "values": {"formation_energy_eV_per_atom": -0.606, "energy_above_hull_meV_per_atom": 71, "cohesive_energy_eV_per_atom": 3.66, "band_gap_eV": 0.0, "states_at_fermi_level_per_eV_per_atom": 0.44, "unenhanced_sommerfeld_coefficient_mJ_per_K2_per_mol_of_atoms": 1.03, "density_g_per_cm3": 3.29, "volume_Å3_per_atom": 26.01, "magnetic_order": "antiferromagnetic", "kind_of_order_is_decided_in_this_method": true, "net_moment_μB_per_formula_unit": 0.0, "dimensions_of_bonding": 3, "is_polar": false, "nearest_neighbours_Å": {"La–N": 2.5, "Ca–N": 2.55, "Ca–Mg": 3.57}, "neighbours": {"Ca": "2 N at 2.55 Å (180° apart), 4 La at 3.57 Å and 4 Mg at 3.57 Å", "La": "2 N at 2.50 Å (180° apart), 8 Ca at 3.57 Å and 4 Mg at 3.60 Å", "Mg": "8 Ca at 3.57 Å and 4 La at 3.60 Å [cuboctahedron]", "N": "2 La at 2.50 Å and 4 Ca at 2.55 Å [NLa₂Ca₄ octahedron]"}, "shortest_distances_of_other_pairs_Å": {"Ca–Ca": 3.6}, "lowest_mixture_of_other_formulas": [{"formula": "LaN", "space_group": "I4mm", "share_of_atoms": 0.4, "formation_energy_eV_per_atom": -1.593, "structure_is_from": "our own calculations"}, {"formula": "CaMg2", "space_group": "P6_3/mmc", "share_of_atoms": 0.3, "formation_energy_eV_per_atom": -0.133, "structure_is_from": "the Materials Project"}, {"formula": "Ca", "share_of_atoms": 0.3}], "energy_above_that_mixture_meV_per_atom": 71}, "structure": {"cell": {"a": 5.096, "c": 5.008}, "sites": [["Ca", "2e", 0, 0.5, 0.5], ["La", "1a", 0, 0, 0], ["Mg", "1c", 0.5, 0.5, 0], ["N", "1b", 0, 0, 0.5]], "relaxed_in": "r²SCAN+rVV10", "before_relaxation": {"source": "a calculated one from the Alexandria database", "space_group": "P4/mmm", "cell": {"a": 5.164, "c": 4.965}, "sites": [["Ca", "2e", 0, 0.5, 0.5], ["La", "1a", 0, 0, 0], ["Mg", "1c", 0.5, 0.5, 0], ["N", "1b", 0, 0, 0.5]]}}, "notes_on_the_results": {"notes": ["The formation energy is relative to fcc Ca, double hcp La, hcp Mg and N₂ molecules.", "The LaN in the mixture lies 10 meV per atom below a measured form, which is in space group Fm-3m (COD 1537959).", "Only some starts reach its moments, and DFT often gives such a metal moments that the real one lacks, so this one's may not be real."], "on_the_method": {"known_error": "On compounds with a large volume per atom in our tests, it missed measured formation enthalpies by 0.06 eV per atom and volumes by 1.7% on average. Its competing phases and elements may have used any of our builds. Put on one zero, their energies agreed within 0.13 meV per atom in nine of ten, but about one magnetic run in fifty ended in another state."}}, "run_times": {"relaxation_and_ground_state": ["The learned potential PET-MAD, first guess at the structure, which DFT may not use (5 atoms): 9 s on 4 vCPUs (AMD EPYC).", "r²SCAN+rVV10 single point, 11 runs: from 5 s (5 atoms, 250 k-points, light settings) to 14 s (5 atoms, 256 k-points, spin-polarised, light settings) on 4 vCPUs (Intel Xeon), summing to 1.8 min.", "r²SCAN+rVV10 single point, 3 runs (10 atoms, spin-polarised): from 9 s (128 k-points, light settings) to 10 s (384 k-points) on 16 vCPUs (AMD EPYC), summing to 29 s.", "r²SCAN+rVV10 relaxation, 2 runs (5 atoms, 5 steps): 8 s (686 k-points) and 10 s (288 k-points, spin-polarised) on 16 vCPUs (AMD EPYC).", "r²SCAN+rVV10 single point with band energies (10 atoms, 384 k-points, bands at 108 k-points, spin-polarised): 17 s on 16 vCPUs (AMD EPYC).", "Together these used 25 vCPU-minutes."]}}